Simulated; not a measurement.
{"formula": "NbCo10B3", "space_group": "Fm-3m", "property": "Bader charges", "method": {"name": "r²SCAN, with Bader's analysis of the density", "program": "our DFT code", "known_error": "In our tests on over 100 crystals, our DFT code's and VASP's mean charges of an element differed by 0.01 e in the median, and by about 0.3 e at most, in perchlorates, where our DFT code's match a calculation with all the electrons."}, "notes": ["Sites are numbered by element in the order of the structure's list, and are given only where an element's atoms differ by 0.05 e or more.", "A Bader charge is not an oxidation state: in a salt it's usually smaller, and in an alloy it also counts how the atoms share the space.", "Our own script averages the atoms' charges, and gives any maximum of the density on a bond between two like atoms of a non-metal or metalloid to those atoms.", "Electrons between the atoms, as in an electride, count as an atom's unless the density has a maximum there.", "The remaining notes are on the crystal's structure and ground state.", "r²SCAN puts the magnetic metals Cr, Fe and Co too low in energy beside many of their compounds, so one that has been made can seem unstable, most of all where that element is among its competing phases.", "r²SCAN can give a metal moments that are too large, or that the real one lacks, and can choose the wrong order."], "structure": {"cell": {"a": 10.41}, "sites": [["Nb", "8c", 0.25, 0.25, 0.25], ["Co", "32f", 0.3836, 0.3836, 0.3836], ["Co", "48h", 0, 0.1706, 0.1706], ["B", "24e", 0.2736, 0, 0]], "relaxed_in": "r²SCAN", "starting_structure": "a calculated one from the Alexandria database"}, "values": {"mean_charges_e": {"Nb": 1.31, "Co": 0.01, "B": -0.48}, "charges_of_unlike_sites_e": {"Co1": -0.07, "Co2": 0.07}, "mean_basin_volumes_Å3": {"Nb": 12.3, "Co": 10.6, "B": 7.5}}, "ground_state": {"method": "r²SCAN", "program": "our DFT code", "energy_above_hull_meV_per_atom": 60, "magnetic_order": "ferromagnetic"}, "run_times": {"this_property": ["Our DFT code, r²SCAN single point with Bader charges (28 atoms, 7×7×7 k-mesh, spin-polarised): 27 s on 16 vCPUs (AMD EPYC)."]}}